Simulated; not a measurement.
{"reaction": "SrEt2 → SrHEt + C2H4", "what": "β-Hydride elimination from Et in diethylstrontium, in the gas", "ligands": {"Et": "ethyl"}, "about": "Each species is calculated as one uncharged molecule in vacuum, in its lowest form found, whatever its form in a real solid, liquid or vapour. Molecules are chosen to fill series, and some have never been made.", "series": ["β-Hydride elimination from Et in MEt2, in the gas", "β-Hydride elimination from X in SrX2, in the gas"], "method": {"program": "The DFT code, in Gaussian basis sets, with all electrons and scalar relativity (X2C).", "structures": "Shapes, conformers and spins were searched with the learned potential OrbMol-v2. The lowest few of each spin were then relaxed in PBE0-D3(BJ), which also gave the harmonic vibrations. That used x2c-TZVPPall on C and H, and the energies' basis on other atoms.", "energies": "Single points on those structures, each with a search for lower electronic states, in x2c-TZVPPall (quadruple zeta from K on) with added diffuse functions, and with no counterpoise correction. Open shells are unrestricted, and so is a singlet where that lowers it. Each species has the spin that is lowest in ωB97M-V, which is the main method. ωB97M(2) is a double hybrid.", "CCSD(T)": "On restricted Hartree–Fock orbitals, in x2c-TZVPPall, plus MP2's change on going to x2c-QZVPPall with added diffuse functions. Hf to Hg instead have cc-pwCVTZ-PP and cc-pwCVQZ-PP, with core potentials. The valence is correlated, with any shells just under it, and the rest is frozen. It isn't extrapolated to a complete basis.", "thermal_terms": "An ideal gas at 1 bar, of rigid rotors with PBE0-D3(BJ)'s unscaled harmonic vibrations. The entropy of modes under about 100 cm⁻¹ is damped by Grimme's formula. Only one conformer counts, so entropies and free energies of floppy molecules are rough. All the methods share these terms, and the spin–orbit shift.", "charges_and_bond_orders": "Intrinsic charges and spin populations come from the DFT code's own form of intrinsic atomic orbitals, and bond orders are Wiberg–Mayer indices in similar orbitals.", "spin_orbit_coupling": "Its shift is that of self-consistent two-component PBE0, in a triple-zeta basis with spin–orbit core potentials on heavy atoms. A light degenerate radical has its first-order lowering instead, and a free F, Cl or Br atom has its hydride's shift plus that lowering (an atom's from the DFT code's built-in PBE atom)."}, "check_against_measurements": "This kind of step is unchecked, as the check had no such case. On 16 measured enthalpies of reductive elimination (of H2, CH4, SiH4 or a halogen, mostly from groups 13 and 14), ωB97M-V is off by a mean of 11 kJ/mol (3.7%), and passes the marks that were set beforehand.", "check_of_the_search": "Of 139 random reactions that were searched again, with 2.5 times the effort and other random starts, 0 of 263 species and 2 of 32 saddles came out over 4 kJ/mol lower. The largest fall in a barrier was 41 kJ/mol (13%). The reaction enthalpies moved by a mean of 0.1 kJ/mol (0.04%). That leaves out 1 whose repeat hadn't ended.", "products_less_reactants": {"enthalpy_at_298_K_kJ_per_mol": {"ωB97M-V": 86.1, "PBE0-D3(BJ)": 103.3, "r²SCAN-D4": 99.9, "ωB97M(2)": 90.6, "CCSD(T)": 91.2}, "agreement": "The 5 values agree on its sign. They span 17 kJ/mol, or 20% of ωB97M-V's.", "its_parts_kJ_per_mol": {"ωB97M-V electronic energy": 102.6, "spin–orbit shift": 0.0, "PBE0-D3(BJ) zero-point energy": -17.9, "heating to 298 K": 1.3}, "PBE0-D3(BJ)_entropy_at_298_K_J_per_mol_K": 148, "ωB97M-V_Gibbs_energy_at_1_bar_kJ_per_mol": {"298 K": 42, "500 K": 10, "700 K": -22}, "D3(BJ)_dispersion's_part_of_PBE0's_value_kJ_per_mol": 7.1}, "barrier": {"path": "One step, in the reactant's spin, in which a hydrogen moves from the ligand's β carbon to the centre, through a four-membered ring. No other mechanism was searched, and one may be faster.", "search": "It's the lowest found in 24 tries with the learned potential OrbMol-v2, refined in PBE0-D3(BJ). Only the potential's own saddle, which lies close by, was followed downhill to both sides.", "check_against_measurements": "This reaction counts as unchecked, as the check had too few cases like it. A check on 9 measured activation energies (of β-hydride elimination from alkyls of B, Al and Ga, and of the decay of SiH4, Si2H6 and GeH4) missed its marks, as only 5 gave a saddle in PBE0. With ωB97M-V added for such saddles, 9 of the same cases give one, and ωB97M-V is off by a mean of 10 kJ/mol (6.3%), and most on Si2H6, whose saddle lies under its products. Its changes between like molecules are 83% off, and too few are clear for a verdict.", "notes": ["In enthalpy the saddle lies below the separate products, so parting those takes more than this barrier."], "from_the_separate_reactants_to_the_saddle_without_tunnelling": {"enthalpy_at_298_K_kJ_per_mol": {"ωB97M-V": 76.0, "PBE0-D3(BJ)": 78.7, "r²SCAN-D4": 71.0, "ωB97M(2)": 80.5, "CCSD(T)": 78.6}, "agreement": "The 5 values agree on its sign. They span 10 kJ/mol, or 13% of ωB97M-V's.", "its_parts_kJ_per_mol": {"ωB97M-V electronic energy": 90.2, "spin–orbit shift": 0.0, "PBE0-D3(BJ) zero-point energy": -12.7, "heating to 298 K": -1.6}, "PBE0-D3(BJ)_entropy_at_298_K_J_per_mol_K": -9, "ωB97M-V_Gibbs_energy_at_1_bar_kJ_per_mol": {"298 K": 79, "500 K": 80, "700 K": 81}, "D3(BJ)_dispersion's_part_of_PBE0's_value_kJ_per_mol": -0.4}, "saddle_in_PBE0-D3(BJ)": {"imaginary_wavenumber_cm⁻¹": 437, "breaking": [{"bond": "C–H", "length_Å": 1.982, "order": 0.27}, {"bond": "Sr–C", "length_Å": 2.737, "order": 0.1}], "forming": [{"bond": "Sr–H", "length_Å": 2.191, "order": 0.25}], "moving_hydrogen's_intrinsic_charge_e": -0.62, "centre's_intrinsic_charge_e": 1.78, "atoms_Å": "Sr 0.000 0.000 0.000; C -2.798 0.723 -0.515; C -2.665 -0.007 0.626; H -1.143 1.025 -1.563; H -3.148 0.277 -1.435; H -2.840 1.802 -0.491; H -2.840 -1.079 0.632; H -2.524 0.473 1.589; C 0.989 -0.328 2.700; C 1.293 0.947 1.910; H -0.053 -0.695 2.559; H 1.641 -1.160 2.398; H 1.083 -0.264 3.793; H 2.369 1.145 1.928; H 0.812 1.807 2.393"}}, "rates": {"method": "Transition-state theory for this one path, with no tunnelling or recrossing. It's capped where the step or its reverse would outrun the collisions of hard spheres 5 Å across. It's the forward rate alone, in the high-pressure limit, so a small molecule at a reactor's pressure can be far slower, and a surface far faster. The rates aren't checked against measurements, and an error of 10 kJ/mol changes one 8-fold at 300 °C. The methods share their entropies, whose error can be tenfold too, and isn't in the spread.", "200 °C": {"log10_of_the_rate_per_s": {"ωB97M-V": 4.2, "PBE0-D3(BJ)": 3.9, "r²SCAN-D4": 4.7, "ωB97M(2)": 3.7, "CCSD(T)": 3.9}, "spread_across_methods_in_powers_of_ten": 1.1, "in_ωB97M-V": {"set_by": "the saddle", "ΔH_kJ_per_mol": 76, "log10_of_the_prefactor_of_exp(−ΔH/RT)_per_s": 12.6}}, "300 °C": {"log10_of_the_rate_per_s": {"ωB97M-V": 5.8, "PBE0-D3(BJ)": 5.5, "r²SCAN-D4": 6.2, "ωB97M(2)": 5.3, "CCSD(T)": 5.5}, "spread_across_methods_in_powers_of_ten": 0.9, "in_ωB97M-V": {"set_by": "the saddle", "ΔH_kJ_per_mol": 76, "log10_of_the_prefactor_of_exp(−ΔH/RT)_per_s": 12.7}}, "400 °C": {"log10_of_the_rate_per_s": {"ωB97M-V": 6.9, "PBE0-D3(BJ)": 6.7, "r²SCAN-D4": 7.3, "ωB97M(2)": 6.5, "CCSD(T)": 6.7}, "spread_across_methods_in_powers_of_ten": 0.7, "in_ωB97M-V": {"set_by": "the saddle", "ΔH_kJ_per_mol": 76, "log10_of_the_prefactor_of_exp(−ΔH/RT)_per_s": 12.8}}}, "species": [{"species": "SrEt2", "name": "diethylstrontium", "formula": "C4H10Sr", "spin": "singlet", "starts_relaxed": {"by the learned potential": 32, "by DFT, until clearly higher": 3}, "in_PBE0-D3(BJ)": {"bonds_to_the_centre": [{"ligand": "Et", "count": 2, "distances_Å": {"Sr–C": 2.482}, "bond_order": 0.42, "relaxed_force_constant_N_per_m": 106, "ligand's_intrinsic_charge_e": -0.87}], "angles_degrees": {"C–Sr–C": [116]}, "centre's_charge_e": {"intrinsic": 1.74, "Bader": 1.47}, "dipole_moment_D": 5.52, "highest_filled_level_eV": -4.6, "orbital_gap_eV": 3.18, "zero_point_energy_kJ_per_mol": 321.5, "entropy_at_298_K_J_per_mol_K": 407, "strongest_harmonic_infrared_bands_[cm⁻¹,km/mol]": [[399, 107], [2904, 150], [3001, 119], [3031, 135], [3080, 92]], "atoms_Å": "Sr 0.000 0.000 0.000; C -2.212 1.391 -1.091; C -2.418 0.539 0.163; H -1.446 2.173 -0.943; H -1.875 0.790 -1.958; H -3.089 1.936 -1.467; H -3.205 -0.202 -0.014; H -2.755 1.174 0.989; C 1.466 0.226 2.414; C 1.515 1.376 1.406; H 0.438 0.022 2.762; H 1.841 -0.726 1.988; H 2.049 0.352 3.336; H 2.553 1.583 1.125; H 1.120 2.287 1.867"}}, {"species": "SrHEt", "name": "ethylhydridostrontium", "formula": "C2H6Sr", "spin": "singlet", "starts_relaxed": {"by the learned potential": 24, "by DFT, until clearly higher": 2}, "in_PBE0-D3(BJ)": {"bonds_to_the_centre": [{"ligand": "H", "count": 1, "distances_Å": {"Sr–H": 2.162}, "bond_order": 0.56, "relaxed_force_constant_N_per_m": 80, "ligand's_intrinsic_charge_e": -0.71}, {"ligand": "Et", "count": 1, "distances_Å": {"Sr–C": 2.471}, "bond_order": 0.39, "relaxed_force_constant_N_per_m": 109, "ligand's_intrinsic_charge_e": -0.89}], "angles_degrees": {"C–Sr–H": [119]}, "centre's_charge_e": {"intrinsic": 1.6, "Bader": 1.49}, "dipole_moment_D": 5.98, "highest_filled_level_eV": -4.88, "orbital_gap_eV": 3.36, "zero_point_energy_kJ_per_mol": 169.5, "entropy_at_298_K_J_per_mol_K": 336, "strongest_harmonic_infrared_bands_[cm⁻¹,km/mol]": [[238, 188], [396, 116], [1190, 526], [2910, 65], [3032, 59]], "atoms_Å": "Sr 0.000 0.000 0.000; H 1.187 1.519 -0.979; C 1.420 -0.990 2.217; C 1.150 -1.926 1.036; H 2.063 -1.379 3.016; H 0.489 -0.691 2.733; H 1.916 -0.051 1.907; H 0.638 -2.829 1.385; H 2.101 -2.246 0.596"}}, {"species": "C2H4", "name": "ethylene", "formula": "C2H4", "smiles": "C=C", "spin": "singlet"}], "run_times": ["search over shapes, conformers and spins, with the learned potential OrbMol-v2, 3 runs (6 to 15 atoms): 14 to 53 s each on 4 vCPUs (AMD EPYC).", "PBE0-D3(BJ) relaxations and vibrations, in the DFT code (15 atoms): 214 s on 8 vCPUs (AMD EPYC).", "single points in four functionals, with PBE0's charges and bond orders, in the DFT code, 2 runs (15 atoms): 162 to 167 s each on 8 vCPUs (AMD EPYC).", "PBE0-D3(BJ) relaxations and vibrations, in the DFT code, 2 runs (6 to 9 atoms): 10 to 126 s each on 4 vCPUs (AMD EPYC).", "single points in four functionals, with PBE0's charges and bond orders, in the DFT code, 2 runs (6 to 9 atoms): 17 to 103 s each on 4 vCPUs (AMD EPYC).", "PBE0 single points without and with spin–orbit coupling, in the DFT code, 4 runs (6 to 15 atoms): 3 to 15 s each on 4 vCPUs (AMD EPYC).", "CCSD(T) in a triple-zeta basis, and MP2 in a quadruple-zeta one, in the DFT code, 2 runs (15 atoms): 125 to 183 s each on 16 vCPUs (AMD EPYC, Intel Xeon).", "CCSD(T) in a triple-zeta basis, and MP2 in a quadruple-zeta one, in the DFT code (9 atoms): 38 s on 8 vCPUs (AMD EPYC).", "CCSD(T) in a triple-zeta basis, and MP2 in a quadruple-zeta one, in the DFT code (6 atoms): 5 s on 4 vCPUs (AMD EPYC).", "search for the saddle point, with the learned potential OrbMol-v2 (15 atoms): 221 s on 4 vCPUs (AMD EPYC).", "PBE0-D3(BJ) saddle search and vibrations, in the DFT code (15 atoms): 98 s on 8 vCPUs (AMD EPYC)."]}